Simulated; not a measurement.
{"formula": "La2CuO4", "space_group": "I4/mmm", "property": "orbital make-up of the electronic states", "method": {"name": "r²SCAN, with Löwdin's projections of the states", "program": "our DFT code", "known_error": "In our tests on 61 crystals, our DFT code and VASP agreed within 0.05 eV on a centre and 1 point on a share nine times in ten, but another choice of orbitals often changes a share by 10 to 60% of itself, and typically moves a centre by 0.1 eV, or by 0.3 for an early metal's d and 0.7 for a metal's p."}, "notes": ["Our DFT code projects the states on free atoms' orbitals, made orthogonal by Löwdin's method, and our own script averages over energy, so counts and shares are approximate.", "A shell's centre is the mean energy of the middle 80% of its filled states, over all its element's atoms, and its marks are the means around their 10% and 90% points. Its count includes its share of the bonds, so a formally empty shell has one too.", "What a shell has below the lowest energy that is counted, as in the 2s bands of N, O and F, is left out, so its count can be short.", "Energies are from the valence-band top, and states are counted down to −12 eV. A shell may have gaps between its marks, so its centre is a mean and needn't be a level. Weight in a distant band can pull a mark far out, and the centre too.", "The shares of the highest filled and the lowest empty state are means over any states that are degenerate with them. Those within 0.3 eV can differ, since a flatter band nearby can outweigh that state.", "The rest of the states lies in shells that aren't named, such as most elements' outer s, or in no orbital, as between the atoms. Most metals' empty p shells aren't projected on, so their neighbours' counts and shares take in part of that weight.", "The d shell of La is wide enough to take in part of the neighbours' states, so its weight in the filled states can be too high.", "The f shell of La is empty in the free atom, so its count is mixed in from other states, and its weight in the filled states depends much on the projection.", "The remaining notes are on the crystal's structure and ground state.", "A measured crystal that otherwise matches it is reported with a distortion to a lower symmetry, which the calculated one lacks.", "r²SCAN can choose the wrong magnetic order, or give one to a crystal that really has none."], "caution": "The crystal's structure or ground state is in some doubt; see the notes after the results.", "structure": {"cell": {"a": 3.778, "c": 13.206}, "sites": [["La", "4e", 0, 0, 0.3613], ["Cu", "2a", 0, 0, 0], ["O", "4c", 0, 0.5, 0], ["O", "4e", 0, 0, 0.1849]], "relaxed_in": "r²SCAN", "starting_structure": "a calculated one from the Materials Project"}, "values": {"filled_shells": {"La 5d": {"electrons_per_atom": 1.2, "centre_eV": -3.58, "lower_mark_eV": -5.3, "upper_mark_eV": -2.0}, "La 4f": {"electrons_per_atom": 0.2, "centre_eV": -2.66, "lower_mark_eV": -4.6, "upper_mark_eV": -1.3}, "Cu 3d": {"electrons_per_atom": 9.2, "centre_eV": -2.55, "lower_mark_eV": -5.4, "upper_mark_eV": -0.9}, "O 2p": {"electrons_per_atom": 4.9, "centre_eV": -3.26, "lower_mark_eV": -5.6, "upper_mark_eV": -1.4}}, "shares_within_0.3_eV_of_the_valence_band_top_percent": {"Cu 3d": 46, "O 2p": 45, "La 5d": 2, "La 4f": 1, "the rest": 7}, "shares_within_0.3_eV_of_the_conduction_band_bottom_percent": {"Cu 3d": 61, "O 2p": 25, "La 4f": 1, "La 5d": 1, "the rest": 11}, "shares_of_the_highest_filled_state_percent": {"O 2p": 48, "Cu 3d": 43, "La 4f": 1, "La 5d": 1, "the rest": 7}, "shares_of_the_lowest_empty_state_percent": {"Cu 3d": 62, "O 2p": 22, "La 4f": 1, "La 5d": 1, "the rest": 13}}, "ground_state": {"method": "r²SCAN", "program": "our DFT code", "energy_above_hull_meV_per_atom": 29, "magnetic_order": "antiferromagnetic"}, "notes_on_the_results": {"notes": ["The remaining notes are on the crystal's structure and ground state.", "The crystal lies 29 meV per atom above another structure of this formula, one from the Materials Project in space group I4/mmm too but with its atoms arranged differently.", "Without a U, the gap in r²SCAN of a compound with moments on an open d shell can be several times too narrow."]}, "run_times": {"this_property": ["Our DFT code, r²SCAN single point with density of states (14 atoms, 6×6×6 k-mesh, 11×11×11 k-mesh for the density of states, spin-polarised): 24 s on 16 vCPUs (AMD EPYC)."]}}